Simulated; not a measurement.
{"formula": "Sr2NdTaO6", "space_group": "P2_1/c", "property": "point defect", "of": {"defect": "O vacancy", "site": ["O", "4e", 0.1772, 0.0352, 0.2722]}, "method": {"name": "HSE06 supercell at one k-point, with the atoms held where r²SCAN left them after a search in PBEsol, and corrected for its size", "program": "VASP 6.6.1, with our DFT code for the band gap and the permittivities, and pydefect 0.10.1 for the correction", "known_error": "Seven anion vacancies' levels were 0.5 eV from measured ones on average."}, "notes": ["In such a compound of Ta, HSE06's gap may be too wide as well as too narrow, and the levels' depths err with it.", "The remaining notes are on the crystal's structure and ground state.", "Nd is calculated as trivalent, with its 4f electrons held in the core, so their moment and levels are left out. Its PAW file is pslibrary's, regenerated with an added f projector that was set by agreement with VASP.", "The gap in r²SCAN is usually too narrow, but the 4f levels that are left out, above all Pr's and Tb's, can really lie inside a wide gap, and make the real one narrower still.", "The ground state's values with spin–orbit coupling are our DFT code's without it, plus the changes that VASP finds in r²SCAN, since our DFT code can't add it with our PAW files that hold 4f electrons in the core."], "caution": "Some of these results are doubtful; see the notes after them.", "values": {"host_band_gap_eV": 5.27, "stable_charges": [2, 1, 0], "further_charges_may_be_stable": true, "transition_levels": [{"charges": "+2/+1", "above_valence_band_eV": 3.6, "below_conduction_band_eV": 1.67}, {"charges": "+1/0", "above_valence_band_eV": 4.4, "below_conduction_band_eV": 0.88}]}, "structure": {"cell": {"a": 5.871, "b": 6.015, "c": 10.203, "beta": 124.82}, "sites": [["Sr", "4e", 0.2604, 0.0443, 0.7487], ["Nd", "2a", 0, 0, 0], ["Ta", "2d", 0.5, 0, 0.5], ["O", "4e", 0.1772, 0.0352, 0.2722], ["O", "4e", 0.2735, 0.6863, 0.0469], ["O", "4e", 0.3732, 0.2729, 0.555]], "relaxed_in": "r²SCAN", "starting_structure": "a measured one from the Crystallography Open Database"}, "ground_state": {"method": "r²SCAN", "program": "our DFT code", "energy_above_hull_meV_per_atom": 0, "magnetic_order_without_4f_moments": "none"}, "notes_on_the_results": {"notes": ["Charges from +2 to 0 were calculated, in a supercell of 80 atoms whose images lie 11.7 Å apart. There, at one mean-value k-point, away from Γ, VASP relaxed eight defect structures with PBEsol, and then, with r²SCAN, the best at each charge that the defect held. A relaxation stops, often at its first step in the second functional, once it is predicted to gain under 4 meV more in the first or 8 meV in the second, and that gain is counted. One that runs out of steps may have up to 50 meV left. The size correction (after Kumagai and Oba) uses a static permittivity of 27 to 36 by axis. Of three sites it is on the one that is lowest at a charge of +2, by 0.02 and 0.13 eV in PBEsol. Its other charges were started only there, and on another site its levels may differ.", "VASP then ran HSE06 on three of the defect's structures and on the perfect cell, with the atoms held. Those are the states that were stable in r²SCAN or might become so, and the hybrid hasn't tested any other charge. The valence-band top is the perfect cell's highest level, moved by r²SCAN's step from its k-point to the true top, and the gap of 5.3 eV is HSE06's by our DFT code. These values leave out spin–orbit coupling, which narrows the ground state's gap by 0.06 eV. The 4f electrons of Nd are held in the core, so any band edge, level or trapping that they would bring is left out.", "As the Fermi level rises through the gap, the defect's charge goes from +2 to +1, then 0. (+2/+1) lies 3.60 eV above the valence-band top and 1.67 eV below the conduction-band bottom. (+1/0) lies 4.40 eV above the valence-band top and 0.88 eV below the conduction-band bottom. No negative state was found to be stable in the gap.", "Counting from the valence-band top, the study from r²SCAN's energies, in the same gap, has (+2/+1) at 3.52 eV; (+1/0) at 4.41 eV.", "At a charge of +2, its nearest Ta (at first 2.00 Å away) moves about 0.25 Å outwards, and its nearest Nd (at first 2.35 Å away) moves about 0.2 Å outwards. At a charge of +1, with one unpaired electron and 56% of the atoms' spin on one Ta, one Nd and one Sr, its nearest Ta (at first 2.00 Å away) moves about 0.1 Å outwards, and its nearest Nd (at first 2.35 Å away) moves about 0.05 Å outwards. At a charge of 0, its nearest Ta (at first 2.00 Å away) moves by under 0.05 Å on average, and its nearest Nd (at first 2.35 Å away) moves by under 0.05 Å on average.", "No run was made at a negative charge, since the search stops where PBEsol shows no level of the defect's own for more electrons, so such a state isn't ruled out."]}, "run_times": {"this_property": ["Our DFT code, r²SCAN single point (20 atoms, 36 k-points): 9 s on 4 vCPUs (Intel Xeon 6975P-C).", "Our DFT code, HSE06 single point with band energies (20 atoms, 24 k-points, bands at 4 k-points): 97 s on 16 vCPUs (AMD EPYC).", "Our DFT code, r²SCAN single point with band energies (20 atoms, 64 k-points, bands at 4 k-points): 29 s on 4 vCPUs (AMD EPYC).", "Our DFT code, r²SCAN DFPT Γ-point phonons, permittivity and Born charges with their ground state (20 atoms, 36 k-points, 144-point k-mesh for the field's response in a reduced basis): 9.6 min on 16 vCPUs (AMD EPYC).", "pydefect, finite-size charge corrections, 10 runs: 2 to 3 s each on 4 vCPUs (AMD EPYC), summing to 25 s.", "Its runs, timed or not, include those on the perfect crystal, and the semilocal search for the defect's structures."]}}